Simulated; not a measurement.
{"material": "TiSi on AlGaN₂(10-10)", "family": "contacts to nitride semiconductors", "design": {"semiconductor": "AlGaN2", "face": "(10-10)", "contact": "TiSi"}, "name": "TiSi on AlGaN₂(10-10)", "semiconductor": "AlGaN2", "semiconductor_face": "(10-10)", "contact": "TiSi", "contact_structure": "FeB type", "contact_space_group": "Pnma", "spin": "none, so any magnetic order is left out", "terminating_element": null, "segregated_element": null, "method": "Periodic cells of alternating semiconductor and contact, each with two interfaces and its own orientation of the contact, which takes the strain. The learned potential PET-MAD chose each cell's endings and arrangement. Our DFT code then relaxed all but the semiconductor's middle in r²SCAN (PAW, 480 eV). A barrier joins r²SCAN's Fermi level to the bulk's HSE06 band edges through the electrostatic potential in that middle, with spin–orbit coupling in the valence edge. It is the named face's, and the interface energy is the mean of that face's and the opposite one's. The interface energy is against the bulk semiconductor and the strained contact, whose strain energy is the learned potential's, at the chemical potentials given, which are in the middle of any range that is left free, and against the pure element for any added atoms. That with no reservoir has each cell at the potentials that favour it least, of those that the two crystals allow with the difference between the two mixed elements held as given. A relaxation has settled once its forces are under 0.12 eV/Å and the next step promises under 0.03 eV, or once they are under 0.35 eV/Å and two steps have gained under 0.03 eV.", "check_against_measurements": {"summary": "This method failed its comparison with measurements on such contacts. Against published electron barriers of 13 contacts on GaN and AlN, it was 1.16 eV off (root mean square), though studies of n-type and p-type layers differ by more than that among themselves. Within one study, the difference between two contacts was 1.00 eV off, which is worse than the 0.42 eV of predicting none. AlGaN₂, BN, most compounds and interface energies are unchecked. That comparison came before the search was made to favour stoichiometric faces, and a rerun of most of its cases was still worse than predicting none. The calculated gaps of GaN and AlN are 3.15 and 5.61 eV, against a measured 3.43 (Liu et al., MRS Proceedings) and 6.02 (Physical Review B 82, 075208, 2010). So these values are this method's, and aren't known to be a real contact's.", "properties": {}}, "notes": ["with one cell, the barrier is that of the arrangement found, and another search could give a different one", "this face is nonpolar, but the ordered crystal's two sides differ, so the barrier is one side's, and is rough, as the potential's slope in the semiconductor's middle is followed in a straight line to the face", "every interface is clean and at 0 K; the search lets the outer 3 to 4 Å of each crystal mix, which for a reactive metal can take up most or all of the contact, as that may be only 11 Å thick", "the search is short and can miss the lowest arrangement, and the barriers have no image lowering or band bending", "the k-mesh is shifted to leave out the zone's centre, so states at a band's very edge aren't sampled; a negative barrier means that the Fermi level lies in the band, and its size is rough", "VASP supplied the band edges' small steps from the k-mesh to the true extrema, and the spin–orbit shift", "the two mixed elements' chemical potentials differ as the energies of formation of AlN and GaN do, or as nearly as the contact allows", "in choosing the cells, any more or less N than a stoichiometric face has was priced at whichever end of the semiconductor's range of chemical potentials favours it least", "AlGaN₂ is an ordered crystal, which stands for the alloy with equal parts"], "electron_barrier_eV": 1.64, "hole_barrier_eV": 2.55, "hse06_band_gap_eV": 4.18, "interface_energy_J_per_m2": 0.76, "interface_energy_with_no_reservoir_J_per_m2": 1.69, "values_are": "means over the cells", "cells_without_a_result": 0, "barrier_standard_error_eV": 0.27, "barrier_standard_error_is": "from the 0.27 eV by which such a contact's cells usually scatter", "chemical_potentials_against_the_elements_eV": {"Al": -2.6, "Ga": -0.65, "N": -0.65, "Ti": -0.8, "Si": -0.8}, "cells": [{"contact_face": "(010)", "contact_strains_percent": [2.2, -3.3], "area_angstrom2": 32.1, "formula": "Al18Ga20N40Si13Ti16", "electron_barrier_eV": 1.64, "hole_barrier_eV": 2.55, "interface_energy_J_per_m2": 0.76, "rough_electron_barrier_at_the_opposite_face_eV": 1.74, "k_mesh": [6, 4, 1], "largest_force_eV_per_angstrom": 0.09, "relaxation_settled": true, "thickest_mixed_layer_angstrom": 0.2, "contact_atoms": 29, "contact_atoms_over_3.6_angstrom_from_the_semiconductors": 16, "structure_from_the_learned_potential": {"lattice_angstrom": [[0.0, 5.098, 0.0], [-6.291, 0.0, 0.0], [-1.062, 2.502, 40.353]], "species": ["Si", "Si", "Ti", "Ti", "N", "Ti", "Ti", "Ga", "Ga", "N", "N", "N", "N", "Al", "Al", "Ga", "Ga", "N", "N", "N", "N", "Al", "Al", "N", "N", "Ga", "Ga", "Al", "N", "Al", "N", "Ga", "N", "Ga", "N", "Al", "N", "Al", "N", "Ga", "N", "Ga", "N", "Al", "N", "Al", "N", "Ga", "N", "Ga", "N", "Al", "N", "Al", "N", "Ga", "N", "Ga", "N", "Al", "N", "Al", "N", "Ga", "N", "Ga", "N", "Al", "Al", "N", "N", "Ga", "N", "N", "Ga", "Al", "Al", "N", "N", "Ga", "N", "N", "Ga", "Ti", "Ti", "Si", "N", "Ti", "Ti", "Si", "Si", "Ti", "Ti", "Si", "Si", "Ti", "Si", "Ti", "Si", "Ti", "Ti", "Si", "Si", "Ti", "Si", "Ti", "Si"], "cartesian_positions_angstrom": [[-3.004, 0.81, -16.164], [-6.255, 4.882, -16.148], [-0.802, 2.316, -16.049], [-3.96, 3.368, -15.988], [-4.828, 2.693, -14.317], [-4.743, 0.74, -14.244], [-1.6, 5.105, -14.174], [-2.955, 2.685, -13.314], [-0.175, 2.644, -13.199], [-3.12, 0.677, -13.08], [-0.048, 0.581, -13.063], [-3.138, 3.224, -11.432], [-0.003, 3.203, -11.375], [-3.147, 5.116, -11.307], [-6.292, 5.095, -11.279], [-4.704, 2.536, -10.476], [-1.585, 2.54, -10.442], [-4.716, 0.577, -10.421], [-1.578, 0.58, -10.41], [-4.714, 3.206, -8.662], [-1.577, 3.208, -8.643], [-4.715, 5.1, -8.6], [-1.575, 5.102, -8.593], [-6.29, 0.579, -7.714], [-3.148, 0.58, -7.709], [-6.287, 2.544, -7.725], [-3.149, 2.544, -7.717], [-6.29, 0.008, -5.891], [-6.29, 3.21, -5.916], [-3.145, 0.008, -5.889], [-3.146, 3.211, -5.911], [-1.573, 2.55, -4.994], [-1.573, 0.584, -4.994], [-4.718, 2.55, -4.994], [-4.718, 0.584, -4.994], [-4.718, 0.012, -3.178], [-4.718, 3.217, -3.178], [-1.573, 0.012, -3.178], [-1.573, 3.217, -3.178], [-6.291, 2.55, -2.27], [-6.291, 0.584, -2.27], [-3.145, 2.55, -2.27], [-3.145, 0.584, -2.27], [-3.145, 0.012, -0.454], [-3.145, 3.217, -0.454], [-6.291, 0.012, -0.454], [-6.291, 3.217, -0.454], [-4.718, 2.55, 0.454], [-4.718, 0.584, 0.454], [-1.573, 2.55, 0.454], [-1.573, 0.584, 0.454], [-1.573, 0.012, 2.27], [-1.573, 3.217, 2.27], [-4.718, 0.012, 2.27], [-4.718, 3.217, 2.27], [-3.145, 2.55, 3.178], [-3.145, 0.584, 3.178], [-6.291, 2.55, 3.178], [-6.291, 0.584, 3.178], [-6.291, 0.012, 4.994], [-6.291, 3.217, 4.994], [-3.145, 0.012, 4.994], [-3.145, 3.217, 4.994], [-1.571, 2.548, 5.879], [-1.574, 0.588, 5.903], [-4.718, 2.554, 5.901], [-4.72, 0.587, 5.916], [-1.576, 5.107, 7.7], [-4.722, 5.109, 7.721], [-1.565, 3.218, 7.698], [-4.714, 3.212, 7.746], [-3.112, 2.546, 8.602], [-0.018, 0.583, 8.633], [-3.141, 0.583, 8.634], [-0.017, 2.546, 8.609], [-0.043, 5.11, 10.43], [-3.144, 5.114, 10.433], [-3.054, 3.22, 10.436], [-0.043, 3.223, 10.451], [-4.699, 2.613, 11.19], [-4.755, 0.65, 11.266], [-1.59, 0.562, 11.419], [-1.538, 2.527, 11.5], [-4.82, 0.85, 13.262], [-1.843, 4.884, 13.306], [-4.239, 3.417, 13.384], [-1.341, 3.088, 13.419], [-2.649, 2.289, 14.986], [-6.068, 3.424, 15.025], [-0.393, 0.839, 15.052], [-3.578, 4.865, 15.159], [-1.785, 4.734, 16.939], [-4.959, 0.884, 16.952], [-1.011, 2.239, 16.919], [-4.16, 3.351, 16.898], [-2.781, 2.179, 18.752], [-3.575, 4.792, 18.748], [-5.929, 3.429, 18.741], [-0.434, 0.812, 18.761], [-1.799, 4.733, 20.589], [-4.948, 0.873, 20.581], [-0.99, 2.253, 20.579], [-4.156, 3.362, 20.574], [-2.777, 2.166, 22.352], [-3.586, 4.801, 22.425], [-5.919, 3.432, 22.401], [-0.434, 0.805, 22.446]]}, "structure_relaxed_in_r2scan": {"lattice_angstrom": [[0.0, 5.098, 0.0], [-6.291, 0.0, 0.0], [-1.08, 2.533, 40.36]], "species": ["Si", "Si", "Ti", "Ti", "N", "Ti", "Ti", "Ga", "Ga", "N", "N", "N", "N", "Al", "Al", "Ga", "Ga", "N", "N", "N", "N", "Al", "Al", "N", "N", "Ga", "Ga", "Al", "N", "Al", "N", "Ga", "N", "Ga", "N", "Al", "N", "Al", "N", "Ga", "N", "Ga", "N", "Al", "N", "Al", "N", "Ga", "N", "Ga", "N", "Al", "N", "Al", "N", "Ga", "N", "Ga", "N", "Al", "N", "Al", "N", "Ga", "N", "Ga", "N", "Al", "Al", "N", "N", "Ga", "N", "N", "Ga", "Al", "Al", "N", "N", "Ga", "N", "N", "Ga", "Ti", "Ti", "Si", "N", "Ti", "Ti", "Si", "Si", "Ti", "Ti", "Si", "Si", "Ti", "Si", "Ti", "Si", "Ti", "Ti", "Si", "Si", "Ti", "Si", "Ti", "Si"], "cartesian_positions_angstrom": [[-3.0, 0.822, -16.137], [-6.226, 4.856, -16.118], [-0.746, 2.298, -15.996], [-3.956, 3.369, -15.932], [-4.881, 2.648, -14.322], [-4.741, 0.736, -14.195], [-1.615, 5.047, -14.158], [-2.968, 2.738, -13.36], [-0.214, 2.648, -13.222], [-3.114, 0.728, -13.061], [-0.056, 0.562, -13.047], [-3.141, 3.249, -11.428], [-0.004, 3.206, -11.362], [-3.144, 5.14, -11.315], [-6.296, 5.098, -11.282], [-4.703, 2.549, -10.499], [-1.59, 2.555, -10.46], [-4.716, 0.593, -10.408], [-1.578, 0.598, -10.394], [-4.713, 3.211, -8.655], [-1.578, 3.215, -8.635], [-4.715, 5.108, -8.611], [-1.577, 5.111, -8.602], [-6.289, 0.586, -7.706], [-3.148, 0.588, -7.7], [-6.287, 2.549, -7.736], [-3.15, 2.549, -7.725], [-6.29, 0.009, -5.9], [-6.29, 3.21, -5.909], [-3.146, 0.009, -5.896], [-3.146, 3.212, -5.903], [-1.573, 2.55, -4.994], [-1.573, 0.584, -4.994], [-4.718, 2.55, -4.994], [-4.718, 0.584, -4.994], [-4.718, 0.012, -3.178], [-4.718, 3.217, -3.178], [-1.573, 0.012, -3.178], [-1.573, 3.217, -3.178], [-6.291, 2.55, -2.27], [-6.291, 0.584, -2.27], [-3.145, 2.55, -2.27], [-3.145, 0.584, -2.27], [-3.145, 0.012, -0.454], [-3.145, 3.217, -0.454], [-6.291, 0.012, -0.454], [-6.291, 3.217, -0.454], [-4.718, 2.55, 0.454], [-4.718, 0.584, 0.454], [-1.573, 2.55, 0.454], [-1.573, 0.584, 0.454], [-1.573, 0.012, 2.27], [-1.573, 3.217, 2.27], [-4.718, 0.012, 2.27], [-4.718, 3.217, 2.27], [-3.145, 2.55, 3.178], [-3.145, 0.584, 3.178], [-6.291, 2.55, 3.178], [-6.291, 0.584, 3.178], [-6.291, 0.012, 4.994], [-6.291, 3.217, 4.994], [-3.145, 0.012, 4.994], [-3.145, 3.217, 4.994], [-1.571, 2.547, 5.889], [-1.574, 0.589, 5.893], [-4.718, 2.553, 5.91], [-4.719, 0.588, 5.906], [-1.577, 5.108, 7.708], [-4.723, 5.112, 7.728], [-1.563, 3.217, 7.69], [-4.714, 3.214, 7.734], [-3.114, 2.547, 8.61], [-0.018, 0.589, 8.623], [-3.141, 0.588, 8.621], [-0.015, 2.549, 8.624], [-0.042, 5.115, 10.448], [-3.15, 5.118, 10.449], [-3.052, 3.225, 10.415], [-0.037, 3.23, 10.44], [-4.687, 2.619, 11.205], [-4.755, 0.668, 11.25], [-1.595, 0.565, 11.403], [-1.537, 2.52, 11.49], [-4.802, 0.852, 13.263], [-1.828, 4.884, 13.307], [-4.286, 3.422, 13.386], [-1.433, 3.087, 13.377], [-2.639, 2.3, 14.971], [-6.065, 3.413, 15.076], [-0.38, 0.844, 15.074], [-3.557, 4.865, 15.179], [-1.78, 4.723, 16.953], [-4.953, 0.868, 16.963], [-1.018, 2.229, 16.943], [-4.15, 3.34, 16.915], [-2.789, 2.181, 18.767], [-3.574, 4.802, 18.78], [-5.934, 3.434, 18.748], [-0.431, 0.804, 18.793], [-1.791, 4.727, 20.617], [-4.939, 0.884, 20.625], [-0.994, 2.258, 20.598], [-4.147, 3.364, 20.595], [-2.78, 2.192, 22.406], [-3.578, 4.83, 22.467], [-5.925, 3.445, 22.423], [-0.43, 0.808, 22.479]]}}], "notes_on_the_results": {"notes": ["the search could add or remove atoms at the chemical potentials given, as if from a reservoir, and the interface energy includes what that gained; had the two crystals been their only source, with pure elements left over or the alloy's proportions shifted, the same cells would give 1.69 J/m², or less if those elements reacted in turn"]}, "run_times": ["structure search with the learned potential PET-MAD, 2 runs (107 to 226 atoms): 526 to 1,056 s each on 16 vCPUs (AMD EPYC).", "r²SCAN relaxation in our DFT code (107 atoms): 174 s on 16 vCPUs (AMD EPYC).", "r²SCAN single point in our DFT code (107 atoms): 495 s on 16 vCPUs (Intel Xeon)."]}